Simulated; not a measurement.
{"material": "amorphous SiO₂/largely crystalline HfO₂ with an oxide layer of 75% V and 25% Dy", "family": "dipole layers between amorphous silica and largely crystalline hafnia", "design": {"dopant": "V", "codopant": "Dy", "share": 25}, "added_cations_1e14_per_cm2": {"Dy": 1.81, "V": 5.44}, "method": "Learned potentials made this structure. NEP89 quenched the two films, and PET-MAD relaxed them, and then, with every mass set to 25 u, melted the middle of the stack at 5000 K, held it at 3200 K for 4.5 ps, cooled it to 1400 K in 9 ps and then to 100 K, and relaxed it. r²SCAN in our DFT code at 500 eV (PAW, Γ point, dipole correction) then relaxed it for up to 12 steps, towards 0.12 eV/Å. Atoms tagged 0 stayed where the potentials put them, and those tagged 2 moved as one body. The undoped stacks' and crystalline oxides' values were calculated beforehand in our DFT code, with the same PAW files. A threshold shift is the vacuum step of a blank, which is the same stack with a layer of HfO₂, less this stack's. The learned potential is poor for open 4f shells, so it melted Y in place of Dy, and only the DFT relaxation tells the two apart. There Dy is trivalent, with its 4f electrons held in the core, so their levels are left out of the gap.", "check_against_measurements": "This method missed its check: for six elements, differences between mean shifts were 0.32 V off, where 0.25 was allowed and predicting no change gives 0.44. That supports a large change's direction, and not its size. The other quantities are unchecked. Measured with Dy alone, in other stacks: about −0.25 V from a 1 nm cap, of which an unknown share reached the interface (Van Elshocht et al., Journal of Vacuum Science and Technology B 27, 209, 2009). No measured shift was compared for V.", "limits": "There is no silicon channel, gate metal or fixed charge, and the layer was put at the interface by hand. The potentials have no explicit long-range electrostatics. PET-MAD's energies favour large dipoles more than r²SCAN's do, so it probably exaggerates differences between layers. The slab's free faces can set its gap. The melt's height is fixed by an assumed volume for each oxide, which the added thickness mostly repeats.", "note": "This is one small glass. Its step scatters from glass to glass by 0.6 to 1.2 V, depending on the layer, so only the mean of many is a prediction. A state's shares are as our DFT code divides it among the atoms, and another division would give other shares.", "caution": "Some of these results are doubtful; see the notes after them.", "zero_of_the_shifts": "The blank only adds HfO₂ to HfO₂, which should shift nothing, yet its vacuum step lies 0.26 ± 0.05 V from that of the stack with no layer, for an unknown cause. So the zero of these shifts is unsure by about that much, and those from the blank were mostly more negative than the measured ones. This layer's mean shift is negative from the blank and positive from the stack with no layer, so the calculation doesn't show which way it moves a threshold.", "threshold_shift_of_all_cells_V": {"mean": -0.246, "standard_error": 0.07, "cells": 124, "mean_from_the_stack_with_no_layer": 0.017}, "r2SCAN": {"vacuum_step_hafnia_less_silica_eV": -2.503, "slab_gap_eV": 1.561, "highest_filled_state_shares": {"O": 0.96, "Si": 0.03, "Hf": 0.0, "V": 0.0, "Dy": 0.01}, "lowest_empty_state_shares": {"O": 0.23, "Si": 0.0, "Hf": 0.02, "V": 0.74, "Dy": 0.0}, "threshold_shift_V": 0.885, "largest_force_left_eV_per_angstrom": 3.258, "dopants": {"Dy": {"effective_coordination_number": 5.14, "oxygen_bond_angstrom": 2.238, "share_of_its_oxygens_on_Si": 0.67, "share_of_its_oxygens_on_Hf": 0.33}, "V": {"effective_coordination_number": 3.8, "oxygen_bond_angstrom": 1.738, "share_of_its_oxygens_on_Si": 0.21, "share_of_its_oxygens_on_Hf": 0.58}}, "Si_O_Si_bridges": 42, "oxygens_on_one_Si": 13, "O_O_bonds": 0}, "structure_from_the_learned_potentials": {"cell_angstrom": [10.5, 10.5, 30.0], "elements": "O O O O O O Si Si O Si Si O Si Si O O O Si O O O O O Si O Si O O O O O O Si O O Si Si Si O Si O O O O Si O O O Si O O Si Si Si O Si O O O Si O Si O O O Si O O O Si O O O Hf O Hf O O Hf O O O O O Hf Hf O O O O O O Hf O Hf O O O O Hf O O O O O O Hf Hf Hf Hf O O Hf O O O Hf Hf O O O Hf O O O Hf Hf Hf O Hf O O O Hf Hf O O Hf O O O O O Hf O O O V O O V V O O O V O V O Dy O O O O O Dy O V O O", "tags": "01001011010111000000111110000110010111011001010100001110001000111111111121122112221212221211211211112221111212112222212221212222212112111211211111111111111111111111111111", "positions_angstrom": [[6.141, 8.973, 7.636], [5.473, 5.639, 13.324], [9.391, 1.949, 9.395], [10.166, 5.298, 6.589], [0.743, 7.878, 10.36], [6.963, 2.756, 8.748], [8.349, 3.217, 9.568], [10.205, 0.792, 12.295], [1.742, 6.793, 5.817], [4.407, 10.318, 10.752], [8.683, 5.002, 7.196], [8.854, 0.497, 11.444], [5.486, 4.024, 14.171], [2.999, 9.527, 13.299], [5.403, 3.307, 6.79], [3.148, 7.397, 7.994], [1.824, 9.548, 8.318], [3.17, 6.574, 6.59], [3.683, 3.306, 8.768], [4.172, 9.455, 9.385], [5.713, 9.848, 11.632], [8.114, 5.518, 12.867], [10.167, 8.178, 13.087], [4.006, 2.81, 10.308], [3.854, 6.18, 10.792], [0.199, 6.823, 6.34], [8.494, 9.266, 6.912], [4.538, 7.1, 5.861], [6.724, 8.22, 5.34], [2.758, 2.75, 11.326], [4.641, 1.33, 10.248], [7.877, 6.436, 6.974], [0.592, 8.653, 8.906], [1.463, 4.692, 12.512], [10.077, 9.801, 9.389], [9.028, 0.425, 9.832], [0.75, 8.467, 11.9], [5.809, 9.092, 13.058], [7.638, 0.006, 9.15], [6.749, 6.302, 12.508], [3.695, 0.549, 14.045], [3.407, 5.007, 6.841], [8.854, 4.558, 8.769], [2.192, 8.026, 12.524], [5.357, 8.448, 6.278], [5.294, 2.506, 15.046], [4.016, 9.436, 6.621], [9.849, 0.636, 13.909], [8.147, 7.855, 6.13], [7.968, 3.675, 6.51], [6.979, 1.038, 6.802], [7.304, 10.127, 7.623], [1.604, 3.111, 12.44], [5.166, 5.44, 10.292], [9.19, 3.298, 13.819], [4.506, 4.257, 7.757], [0.11, 7.644, 7.742], [5.345, 5.358, 8.67], [6.84, 7.86, 12.899], [3.329, 9.028, 8.069], [9.567, 7.525, 5.362], [6.842, 2.643, 7.138], [8.242, 3.494, 11.157], [6.83, 2.494, 20.663], [3.184, 10.202, 11.788], [8.125, 3.886, 12.747], [5.098, 3.887, 10.838], [1.798, 9.529, 14.421], [6.494, 6.142, 10.91], [6.949, 9.089, 15.605], [0.703, 10.109, 11.855], [0.327, 2.219, 11.933], [10.412, 3.49, 24.658], [1.733, 1.072, 20.517], [3.249, 1.885, 16.372], [10.41, 10.18, 23.133], [5.16, 9.062, 22.845], [3.128, 8.523, 16.911], [5.308, 6.699, 20.514], [5.159, 6.34, 22.646], [5.161, 3.81, 22.836], [6.908, 3.491, 24.655], [3.482, 7.67, 20.742], [8.66, 9.065, 22.84], [5.123, 1.245, 20.511], [6.91, 4.929, 23.126], [10.412, 6.296, 24.598], [10.408, 1.047, 24.609], [7.032, 5.155, 20.824], [1.659, 9.06, 22.841], [8.87, 8.097, 18.487], [10.433, 5.202, 21.04], [1.659, 7.588, 24.23], [4.999, 5.06, 19.344], [10.355, 9.293, 14.755], [8.661, 3.815, 22.844], [6.065, 7.674, 15.687], [1.508, 2.607, 19.233], [5.092, 0.009, 18.941], [3.454, 9.057, 19.212], [5.168, 1.089, 22.649], [8.66, 6.343, 22.643], [3.407, 8.736, 24.66], [1.809, 2.471, 13.981], [5.202, 8.018, 18.929], [6.024, 4.79, 15.629], [3.277, 3.813, 19.497], [1.66, 2.341, 24.234], [8.967, 6.648, 20.403], [5.159, 7.589, 24.232], [1.671, 4.982, 18.968], [6.354, 9.945, 14.353], [10.412, 4.927, 23.126], [3.41, 6.294, 24.602], [1.664, 6.337, 22.644], [10.408, 8.738, 24.657], [3.41, 10.174, 23.132], [6.942, 9.208, 19.034], [6.909, 6.297, 24.601], [6.91, 8.738, 24.658], [8.661, 1.095, 22.649], [1.594, 6.436, 20.567], [1.662, 3.808, 22.84], [6.732, 6.218, 17.779], [3.411, 3.488, 24.657], [3.411, 4.926, 23.127], [8.659, 7.593, 24.228], [5.162, 2.343, 24.231], [3.412, 1.046, 24.601], [8.583, 1.307, 20.557], [1.656, 1.088, 22.651], [6.636, 9.851, 17.019], [7.134, 7.718, 20.507], [6.91, 10.18, 23.133], [9.613, 2.168, 15.404], [10.372, 0.384, 20.954], [0.035, 7.753, 20.66], [8.66, 2.342, 24.235], [3.414, 10.349, 20.916], [6.893, 10.436, 20.88], [6.914, 1.048, 24.609], [1.068, 6.237, 16.575], [1.626, 10.212, 18.964], [10.275, 9.862, 18.076], [4.336, 8.549, 13.529], [3.857, 3.942, 13.943], [3.219, 5.075, 21.047], [3.441, 2.091, 14.739], [7.364, 3.722, 18.287], [8.492, 8.862, 15.41], [6.455, 3.915, 19.566], [2.515, 7.017, 17.194], [2.031, 7.498, 18.81], [10.336, 0.477, 16.496], [3.413, 2.357, 20.865], [0.098, 3.858, 18.738], [6.664, 3.394, 13.238], [5.72, 6.209, 16.542], [0.176, 8.446, 16.73], [5.935, 1.616, 16.832], [5.033, 2.671, 18.91], [9.532, 2.905, 19.709], [10.383, 3.393, 17.178], [8.956, 6.255, 16.088], [3.925, 5.996, 17.062], [3.157, 5.971, 12.734], [9.691, 5.615, 18.658], [9.891, 6.813, 17.219], [7.905, 1.954, 16.121], [8.535, 0.181, 18.897]]}, "structure_after_r2SCAN": {"cell_angstrom": [10.5, 10.5, 30.0], "elements": "O O O O O O Si Si O Si Si O Si Si O O O Si O O O O O Si O Si O O O O O O Si O O Si Si Si O Si O O O O Si O O O Si O O Si Si Si O Si O O O Si O Si O O O Si O O O Si O O O Hf O Hf O O Hf O O O O O Hf Hf O O O O O O Hf O Hf O O O O Hf O O O O O O Hf Hf Hf Hf O O Hf O O O Hf Hf O O O Hf O O O Hf Hf Hf O Hf O O O Hf Hf O O Hf O O O O O Hf O O O V O O V V O O O V O V O Dy O O O O O Dy O V O O", "tags": "01001011010111000000111110000110010111011001010100001110001000111111111121122112221212221211211211112221111212112222212221212222212112111211211111111111111111111111111111", "positions_angstrom": [[6.141, 8.973, 7.636], [5.74, 5.556, 13.261], [9.391, 1.949, 9.395], [10.166, 5.298, 6.589], [0.755, 7.74, 10.246], [6.963, 2.756, 8.748], [8.362, 3.211, 9.545], [10.402, 0.656, 12.201], [1.742, 6.793, 5.817], [4.574, 10.343, 10.682], [8.683, 5.002, 7.196], [8.986, 0.448, 11.44], [5.754, 4.02, 14.163], [3.118, 9.124, 12.946], [5.403, 3.307, 6.79], [3.148, 7.397, 7.994], [1.824, 9.548, 8.318], [3.17, 6.574, 6.59], [3.683, 3.306, 8.768], [4.172, 9.455, 9.385], [5.912, 9.774, 11.45], [8.334, 5.378, 12.864], [10.454, 7.938, 13.007], [4.152, 2.771, 10.243], [4.106, 6.224, 10.878], [0.199, 6.823, 6.34], [8.494, 9.266, 6.912], [4.538, 7.1, 5.861], [6.724, 8.22, 5.34], [2.964, 2.588, 11.293], [4.863, 1.323, 10.138], [7.877, 6.436, 6.974], [0.592, 8.653, 8.906], [1.682, 4.53, 12.466], [10.077, 9.801, 9.389], [9.034, 0.426, 9.814], [0.862, 8.311, 11.743], [6.054, 8.995, 12.847], [7.638, 0.006, 9.15], [7.012, 6.179, 12.415], [4.103, 0.71, 14.913], [3.407, 5.007, 6.841], [8.854, 4.558, 8.769], [2.422, 7.892, 12.188], [5.357, 8.448, 6.278], [5.501, 2.702, 15.225], [4.016, 9.436, 6.621], [10.114, 0.443, 13.797], [8.147, 7.855, 6.13], [7.968, 3.675, 6.51], [6.979, 1.038, 6.802], [7.304, 10.127, 7.623], [1.841, 2.946, 12.405], [5.332, 5.412, 10.282], [9.357, 3.084, 13.762], [4.506, 4.257, 7.757], [0.11, 7.644, 7.742], [5.345, 5.358, 8.67], [7.098, 7.774, 12.703], [3.329, 9.028, 8.069], [9.567, 7.525, 5.362], [6.842, 2.643, 7.138], [8.325, 3.428, 11.136], [7.24, 2.076, 20.019], [3.496, 10.42, 11.952], [8.304, 3.74, 12.734], [5.202, 3.861, 10.821], [2.149, 9.502, 14.176], [6.751, 5.987, 10.826], [7.305, 8.727, 15.274], [0.871, 9.949, 11.716], [0.558, 2.078, 11.897], [10.835, 3.029, 24.036], [2.192, 0.713, 19.949], [3.299, 2.615, 16.648], [10.834, 9.72, 22.511], [5.584, 8.601, 22.224], [3.53, 8.458, 16.396], [5.597, 6.2, 19.925], [5.583, 5.879, 22.025], [5.584, 3.35, 22.215], [7.332, 3.03, 24.034], [3.86, 7.313, 20.214], [9.084, 8.605, 22.218], [5.542, 0.864, 19.862], [7.334, 4.468, 22.505], [10.836, 5.836, 23.976], [10.832, 0.586, 23.988], [7.185, 4.654, 20.287], [2.083, 8.6, 22.219], [9.399, 7.795, 18.236], [10.868, 4.753, 20.379], [2.083, 7.127, 23.608], [5.459, 4.817, 18.374], [10.704, 9.131, 14.63], [9.085, 3.354, 22.222], [6.308, 7.402, 15.299], [1.799, 2.28, 18.784], [5.199, -0.219, 18.241], [3.878, 8.732, 18.66], [5.592, 0.628, 22.027], [9.084, 5.882, 22.022], [3.831, 8.276, 24.038], [2.168, 2.295, 13.894], [5.589, 7.634, 18.377], [6.529, 4.776, 15.527], [3.67, 3.335, 18.493], [2.084, 1.88, 23.613], [9.466, 6.298, 19.841], [5.583, 7.129, 23.611], [2.103, 4.617, 18.387], [6.64, 9.785, 14.174], [10.836, 4.466, 22.505], [3.834, 5.833, 23.98], [2.088, 5.877, 22.022], [10.832, 8.277, 24.035], [3.834, 9.714, 22.51], [7.493, 8.61, 18.564], [7.333, 5.836, 23.979], [7.334, 8.278, 24.037], [9.085, 0.634, 22.027], [2.146, 6.017, 19.947], [2.086, 3.347, 22.218], [7.524, 6.418, 17.436], [3.835, 3.027, 24.035], [3.835, 4.466, 22.505], [9.083, 7.132, 23.607], [5.585, 1.882, 23.609], [3.836, 0.585, 23.98], [8.922, 0.919, 19.98], [2.08, 0.627, 22.03], [7.032, 9.377, 16.724], [7.526, 7.186, 20.064], [7.334, 9.72, 22.512], [9.706, 1.864, 15.313], [10.783, -0.066, 20.21], [0.566, 7.334, 20.157], [9.084, 1.882, 23.614], [3.861, 9.978, 20.386], [7.233, 9.967, 20.295], [7.338, 0.587, 23.987], [1.546, 5.95, 15.783], [2.121, 9.868, 18.452], [10.675, 9.476, 17.901], [4.566, 8.46, 13.326], [4.105, 3.924, 13.883], [3.836, 4.733, 20.373], [3.652, 2.301, 14.95], [8.011, 3.758, 17.862], [8.848, 8.549, 15.088], [6.823, 3.567, 18.893], [2.893, 6.935, 16.528], [2.511, 7.114, 18.203], [10.606, 0.139, 16.299], [3.87, 1.994, 20.038], [0.468, 3.522, 18.379], [6.827, 3.255, 13.214], [6.212, 6.108, 16.49], [0.682, 8.108, 16.412], [5.956, 0.86, 16.259], [5.614, 2.314, 18.203], [9.878, 2.554, 19.302], [10.643, 3.085, 16.811], [9.454, 5.965, 15.499], [4.252, 5.953, 16.362], [3.379, 5.763, 12.757], [10.172, 5.334, 18.074], [10.491, 6.348, 16.586], [8.011, 1.511, 15.937], [8.866, -0.214, 18.385]]}, "notes_on_the_results": {"known_limit": "Where our DFT code holds a lanthanide's 4f shell in the core, it uses pslibrary's PAW files with an added f projector. That projector was set by agreement with VASP, so a repeat in VASP isn't wholly independent. "}, "run_times": ["melt and quench of 2 cells with the learned potential PET-MAD, 64 runs (170 atoms): 2,067 to 5,485 s each on 4 vCPUs (AMD EPYC, Intel Xeon).", "r²SCAN relaxation in our DFT code, 127 runs (170 atoms): 118 to 1,572 s each on 16 vCPUs (AMD EPYC, Intel Xeon).", "HSE06 single point in our DFT code, 4 runs (170 atoms): 917 to 1,765 s each on 16 vCPUs (AMD EPYC, Intel Xeon)."]}